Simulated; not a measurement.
{"material": "amorphous Si₆₁B₃₂Zn₇ oxide", "nominal_atomic_percent": {"B": 11.55, "O": 63.9, "Si": 22.02, "Zn": 2.53}, "how_its_cells_were_made": "The learned potential PET-MAD-S 1.6 cooled 6 melts of about 101 atoms (starting temperature 4000 to 4500 K) at 110 to 120 K/ps, with its pressure corrected to DFT's, to 45% of their starting temperature, and then to 300 K in a few ps. VASP, in r²SCAN+rVV10 without spin, then relaxed each glass's atoms and volume at 0 K. Springs kept the hot anions from pairing. So fast a quench leaves more disorder than a real glass has, and the composition may really crystallise or unmix.", "caution": "Some of these results are doubtful; see the notes after them.", "cell": "Number 5 of 6. One cell's values scatter about the glass's.", "atoms_in_the_cell": {"B": 12, "O": 65, "Si": 22, "Zn": 3}, "structure": {"method": "A learned potential's quench, last relaxed in r²SCAN+rVV10 by our DFT code.", "cubic_cell_side_angstrom": 11.102, "positions_angstrom": {"B": [[5.51, 8.33, 7.26], [1.96, 10.71, 10.14], [1.57, 7.39, 4.36], [6.82, 0.86, 10.77], [4.16, 0.92, 10.51], [3.73, 7.84, 2.12], [8.07, 8.21, 9.86], [9.16, 4.86, 10.28], [6.37, 7.07, 5.35], [1.52, 0.05, 7.76], [3.36, 0.32, 2.95], [7.97, 9.69, 3.04]], "O": [[9.34, 5.98, 3.35], [5.97, 5.35, 0.04], [9.04, 3.36, 6.28], [4.6, 8.02, 3.04], [1.83, 8.67, 3.93], [1.73, 9.18, 9.84], [1.91, 1.01, 6.86], [3.73, 2.02, 5.28], [2.16, 6.94, 5.5], [5.57, 3.99, 6.17], [10.52, 4.7, 10.2], [4.45, 6.95, 9.65], [1.48, 3.18, 9.66], [7.42, 7.22, 4.49], [5.52, 0.83, 10.27], [2.94, 7.61, 1.19], [10.08, 2.29, 9.28], [1.3, 9.85, 7.35], [4.11, 10.4, 2.41], [3.57, 2.05, 10.86], [7.82, 1.86, 7.96], [8.47, 10.04, 4.26], [8.26, 7.61, 8.66], [7.09, 1.67, 5.41], [3.51, 4.66, 10.49], [7.13, 6.53, 2.02], [6.48, 7.69, 6.53], [3.5, 10.84, 10.15], [1.98, 3.58, 1.12], [5.93, 9.19, 8.19], [1.44, 0.36, 9.07], [2.22, 0.12, 3.68], [0.28, 10.19, 2.35], [8.32, 4.15, 9.44], [8.67, 5.7, 0.11], [5.31, 6.25, 5.0], [0.78, 6.6, 3.58], [3.86, 1.59, 2.77], [7.05, 4.67, 3.94], [5.42, 4.64, 8.7], [11.02, 4.25, 2.57], [10.88, 4.79, 5.16], [4.18, 8.12, 6.92], [0.33, 1.71, 1.95], [1.93, 3.11, 3.66], [10.74, 8.01, 8.4], [0.01, 4.17, 7.69], [7.66, 1.89, 10.51], [8.76, 9.44, 1.95], [7.13, 7.72, 10.74], [9.93, 0.13, 0.45], [9.34, 8.87, 6.43], [5.03, 10.01, 4.89], [6.63, 9.63, 2.8], [2.05, 7.35, 8.07], [11.06, 10.24, 4.92], [1.52, 0.01, 0.3], [4.52, 0.57, 7.23], [9.3, 0.53, 6.22], [8.86, 9.24, 10.29], [3.54, 5.47, 7.06], [7.25, 10.9, 0.38], [3.62, 2.98, 7.69], [9.47, 6.13, 6.89], [4.46, 4.01, 3.76]], "Si": [[1.11, 8.62, 8.39], [5.61, 4.67, 4.7], [1.02, 3.12, 2.31], [8.46, 2.53, 9.27], [8.71, 10.18, 0.5], [4.56, 4.27, 7.4], [2.63, 3.36, 10.77], [7.2, 6.31, 0.43], [0.24, 0.25, 1.23], [8.32, 1.87, 6.39], [5.15, 9.59, 3.38], [9.53, 10.2, 5.48], [10.06, 4.62, 6.53], [10.8, 5.4, 3.68], [0.01, 3.56, 9.18], [7.76, 6.05, 3.41], [3.06, 6.98, 6.84], [9.42, 7.65, 7.52], [4.84, 5.45, 9.99], [3.4, 1.64, 6.81], [3.48, 2.73, 3.86], [1.05, 10.07, 3.75]], "Zn": [[5.78, 0.41, 5.68], [4.79, 10.49, 8.69], [3.06, 7.87, 10.37]]}}, "density": {"method": "The volume that VASP's r²SCAN+rVV10 gave after the learned potential's quench.", "known_error": "It was 4% from the measured density (root mean square) in 45 oxide glasses and dense films.", "g_per_cm3": 2.41}, "thermal_conductivity": {"method": "Calculated by the harmonic theory of Allen and Feldman, in r²SCAN+rVV10 without spin, by our plane-wave PAW DFT code. That relaxed the cell's atoms again at its volume, to 0.003 eV/Å, and found its force constants by perturbation theory, at 500 eV and Γ. They were interpolated to 4×4×4 wavevectors, with the long-ranged forces of the Born charges. A mode's diffusivity sums its couplings to the others by the heat flux, and we gave that sum's delta function a Gaussian's standard deviation of 1.6 meV, which is four spacings of the lower half of the modes. The modes have Bose–Einstein statistics, and the structure is frozen at every temperature. Anharmonicity, the long free paths of sound waves, any electrons' heat and a film's interfaces are left out.", "known_error": "It usually reads low, and it failed its check on films. For about 55 bulk oxide glasses at room temperature, it gave a median 0.8 of the measured value, and 0.65 to 1.1 for eight in ten. About a quarter of those were measured as diffusivities, which we multiplied by our own heat capacities. For 19 oxide and nitride films the median was 0.8 too, but that range was 0.5 to 1.6, and it predicted the changes between one laboratory's films no better than assuming none. In–Zn and In–Ga–Zn oxides read 0.45 to 0.75, and no oxide of Hf or Zr could be checked. Other temperatures are nearly unchecked, and the cold values can be much lower still, as Si₃N₄'s was at 100 K.", "at_300_k_w_per_m_k": 0.829, "along_x_y_and_z_at_300_k_w_per_m_k": [0.798, 0.862, 0.828], "by_temperature_w_per_m_k": {"100 K": 0.436, "150 K": 0.586, "200 K": 0.692, "250 K": 0.77, "300 K": 0.829, "400 K": 0.913, "500 K": 0.967, "600 K": 1.0}}, "dielectric_response": {"method": "Perturbation theory in r²SCAN+rVV10 by our DFT code, on a shifted 2×2×2 mesh, with the ions' part from the harmonic modes at Γ. One soft mode can dominate that part in a cell.", "known_error": "These weren't themselves checked against measurements. In 356 oxide cells both constants were a median 2% above those of a method in VASP, whose static constant erred by about 25% against measured oxides. That one was 1.6 to 1.8 times too high for five of nine films with much La or Zr, and only 0.4 to 0.6 of the four highest measured constants, those of Nb₂O₅, SrTa₂O₆, LaLuO₃ and a bismuth borate.", "electronic_dielectric_constant": 2.29, "static_dielectric_constant": 4.52, "mean_born_charges_e": {"B": 2.22, "O": -1.61, "Si": 3.29, "Zn": 1.88}}, "notes_on_the_results": {"caution": ["In this cell, as last relaxed in r²SCAN+rVV10 by our DFT code, boron has only two neighbours within 2 Å at 1 of 12 sites. The learned potential's fast quench often leaves such atoms, which a real glass needn't have. In r²SCAN+rVV10, cells with them typically have a harmonic mode at 1,800 to 2,100 cm⁻¹, which cells without them lack."]}, "run_times": ["r²SCAN+rVV10 relaxation, perturbation theory with a field and Allen–Feldman sums in our DFT code (102 atoms): 452 s on 16 vCPUs (AMD EPYC)."]}